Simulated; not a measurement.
{"formula": "DyPS4", "space_group": "I4_1/acd", "property": "point defect", "of": {"defect": "interstitial Dy"}, "method": {"name": "HSE06 supercell at one k-point, with the atoms held where r²SCAN left them after a search in PBEsol, and corrected for its size, with the 4f electrons of Dy held in the core, as many as Dy³⁺ has", "program": "VASP 6.6.1, with our DFT code for the band gap and the permittivities, and pydefect 0.10.1 for the correction", "known_error": "This sort of defect wasn't checked systematically, but donors' levels deeper than 0.1 eV were 0.3 eV from measured ones on average, and anion vacancies' 0.5 eV; any level at which the 4f shell of Dy gains or loses an electron is missing, and so is any charge that needs one."}, "notes": ["Charges from +3 to −1 were calculated, in a supercell of 48 atoms whose images lie 10.7 Å apart. There, at one mean-value k-point, away from Γ, VASP relaxed 14 defect structures with PBEsol, and then, with r²SCAN, the best at each charge that the defect held. A relaxation stops, often at its first step in the second functional, once it is predicted to gain under 4 meV more in the first or 8 meV in the second, and that gain is counted. One that runs out of steps may have up to 50 meV left. The size correction (after Kumagai and Oba) uses a static permittivity of 10.3 to 11.7 by axis.", "Each charge's spin was chosen at a k-point that splits degenerate levels, and in PBEsol unless another came close there, so a higher one may be the true one. Only its likeliest places were calculated, so a lower one may have been missed. Only the nearest neighbours are listed, so longer bonds may be left out.", "The remaining notes are on the crystal's structure and ground state.", "Dy is calculated as trivalent, with its 4f electrons held in the core, so their moment and levels are left out. Its PAW file is pslibrary's, regenerated with an added f projector that was set by agreement with VASP.", "The gap in r²SCAN is usually too narrow, but the 4f levels that are left out, above all Pr's and Tb's, can really lie inside a wide gap, and make the real one narrower still."], "caution": "Some of these results are doubtful; see the notes after them.", "values": {"host_band_gap_eV": 3.21, "stable_charges": [3, 1, 0], "transition_levels": [{"charges": "+3/+1", "above_valence_band_eV": 1.84, "below_conduction_band_eV": 1.37}, {"charges": "+1/0", "above_valence_band_eV": null, "below_conduction_band_eV": null}]}, "structure": {"origin_choice": 2, "cell": {"a": 10.723, "c": 19.05}, "sites": [["Dy", "8a", 0, 0.25, 0.375], ["Dy", "8b", 0, 0.25, 0.125], ["P", "16e", 0.0376, 0, 0.25], ["S", "32g", 0.0661, 0.0042, 0.8394], ["S", "32g", 0.0878, 0.1134, 0.0033]], "relaxed_in": "r²SCAN", "starting_structure": "a measured one from the Crystallography Open Database"}, "ground_state": {"method": "r²SCAN", "program": "our DFT code", "energy_above_hull_meV_per_atom": 0, "magnetic_order_without_4f_moments": "none"}, "notes_on_the_results": {"notes": ["VASP then ran HSE06 on four of the defect's structures and on the perfect cell, with the atoms held. Those are the states that were stable in r²SCAN or might become so, and the hybrid hasn't tested any other charge. The valence-band top is the perfect cell's highest level, moved by r²SCAN's step from its k-point to the true top, and the gap of 3.2 eV is HSE06's by our DFT code. The 4f electrons of Dy are held in the core, so any band edge, level or trapping that they would bring is left out.", "A carrier is widely spread in the hybrid. In so small a cell its exchange with itself and the size correction then make its level too deep, so that isn't settled.", "As the Fermi level rises through the gap, the defect's charge goes from +3 to +1, then 0. (+3/+1) lies 1.84 eV above the valence-band top and 1.37 eV below the conduction-band bottom. It takes more than one electron at once (negative U), and there the charge +2 lies 0.18 eV higher. (+1/0) isn't settled, and came out 2.84 eV above the valence-band top and 0.37 eV below the conduction-band bottom. No negative state was found to be stable in the gap.", "Counting from the valence-band top, the study from r²SCAN's energies, in the same gap, has (+3/+1) at 1.81 eV; (+1/0) at 2.98 eV.", "At a charge of +3, it has 7 S at 2.71 to 3.11 Å and 2 P at 3.08 to 3.15 Å. At a charge of +1, it has 7 S at 2.67 to 3.20 Å, and one P atom has moved 1.5 Å off its site. At a charge of 0, with one unpaired electron and 53% of the atoms' spin on four Dy, it has 7 S at 2.68 to 3.20 Å, and one P atom has moved 1.5 Å off its site.", "At a charge of 0 a carrier has a wide orbital, which in so small a cell gains up to 0.12 eV too much by exchange with itself, so it may be bound that much less.", "At a charge of +1 at least one starting structure didn't settle, or rearranged the whole cell, and is left out.", "HSE06 often makes so wide a gap too narrow, by a few tenths of an eV or, in the widest, by over 2 eV, so levels may lie further from one edge or both than is given, and one just inside the true gap may be missed."]}, "run_times": {"this_property": ["Our DFT code, r²SCAN single point (48 atoms, 16 k-points): 21 s on 4 vCPUs (Intel Xeon).", "Our DFT code, HSE06 single point with band energies (48 atoms, 2×2×2 k-mesh, bands at 2 k-points): 3.8 min on 32 vCPUs (AMD EPYC).", "Our DFT code, r²SCAN single point with band energies (48 atoms, 16 k-points, bands at 4 k-points): 16 s on 16 vCPUs (AMD EPYC).", "Our DFT code, r²SCAN DFPT Γ-point phonons, permittivity and Born charges with their ground state (48 atoms, 16 k-points, 16-point k-mesh for the field's response in a reduced basis): 17 min on 32 vCPUs (AMD EPYC).", "pydefect, finite-size charge corrections, 18 runs: 2 to 4 s each on 4 vCPUs, summing to 46 s.", "Its runs, timed or not, include those on the perfect crystal, and the semilocal search for the defect's structures."]}}